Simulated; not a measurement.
{"formula": "BaCuBr5", "space_group": "C2/c", "property": "effective masses", "method": {"name": "r²SCAN+rVV10 without spin–orbit coupling or phonons, as the bare bands' conductivity masses, averaged over each edge's carriers at 300 K", "program": "The DFT code and BoltzTraP2 26.3.1"}, "notes": ["A carrier's mass is the harmonic mean over directions.", "The distance to the next band is the least at one k-point, among the states within 0.1 eV of the edge.", "Coordinates of k are in the reciprocal axes of the conventional cell."], "caution": "Some of these results are doubtful; see the notes after them.", "values": {"electron_mass_mₑ": 0.64, "electron_masses_by_direction_mₑ": {"along [10−1]": 0.3, "along b": 0.77, "at 4° from [101]": 35}, "electron_density_of_states_mass_mₑ": 2.3, "effective_density_of_conduction_states_at_300_K_per_cm3": 8.5e+19, "conduction_bottom_at": "zone-boundary point k = (0.5, 0.5, −0.5)", "distance_to_the_next_conduction_band_eV": 0.28, "hole_mass_mₑ": 0.89, "hole_masses_by_direction_mₑ": {"at 8° from [10−1]": 0.42, "along b": 1.6, "at 4° from [101]": 2.8}, "hole_density_of_states_mass_mₑ": 1.2, "effective_density_of_valence_states_at_300_K_per_cm3": 3.1e+19, "valence_top_at": "Γ", "distance_to_the_next_valence_band_eV": 0.2}, "structure": {"cell": {"a": 11.161, "b": 6.593, "c": 11.909, "beta": 114.09}, "sites": [["Ba", "4e", 0, 0.176, 0.25], ["Cu", "4c", 0.25, 0.25, 0], ["Br", "4e", 0, 0.683, 0.25], ["Br", "8f", 0.1699, 0.0469, 0.5511], ["Br", "8f", 0.1679, 0.4427, 0.1183]], "relaxed_in": "r²SCAN+rVV10", "starting_structure": "a calculated one from the Alexandria database"}, "ground_state": {"method": "r²SCAN+rVV10", "program": "dft", "energy_above_hull_meV_per_atom": 68, "magnetic_order": "none"}, "notes_on_the_results": {"notes": ["The gap of these bands, 0.21 eV, is well under HSE06's with spin–orbit coupling, 0.60, so a light band's mass is probably too light.", "The remaining notes are on the crystal's structure and ground state.", "In r²SCAN+rVV10, a gap as narrow as this crystal's is often half the real one, or less."], "on_the_method": {"known_error": "These bands' gap is far from HSE06's, which our tests don't cover, and a light band's mass can then be off by a factor of two or more."}}, "run_times": {"this_property": ["r²SCAN+rVV10 single point with band energies, 6 runs (14 atoms, 64 k-points): from 10 s (bands at 44 k-points) to 47 s (bands at 283 k-points) on 16 vCPUs (Intel Xeon), summing to 3.1 min.", "BoltzTraP2, band interpolation and Boltzmann transport (14 atoms, 5 bands, 818 irreducible k-points): 30 s on 4 vCPUs (AMD EPYC).", "Together these used 52 vCPU-minutes."]}}